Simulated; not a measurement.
{"formula": "LaFeGaAl2", "space_group": "P4/mmm", "property": "magnetocrystalline anisotropy and orbital moments", "method": {"name": "r²SCAN with spin–orbit coupling, in the projected form, by second variation, summed by tetrahedra", "program": "dft", "known_error": "On 20 ferromagnetic metals in our tests, given their measured structures and orders, it had the measured easy direction for 16 and the anisotropy constant within a factor of two for 10, but another order can reverse its sign. r²SCAN has no unique form for spins that can tilt. On 60 random magnets with small cells, in the DFT code but with smearing, older PAW data and coarser k-meshes, the spin–orbit part in its multicollinear form, which we trust less, differed from the projected form's by a median of 21%, and had the other sign for 6. In the projected form, second variation came within 10% of self-consistent runs for 56 of the 58 of those that had both."}, "notes": ["The anisotropy is for 0 K, and includes the dipolar energy. We haven't tested the orbital moments against measurements.", "The remaining notes are on the crystal's structure and ground state.", "r²SCAN puts the magnetic metals Cr, Fe and Co too low in energy beside many of their compounds, so one that has been made can seem unstable, most of all where that element is among its competing phases.", "r²SCAN can give a metal moments that are too large, or that the real one lacks, and can choose the wrong order."], "structure": {"cell": {"a": 4.586, "c": 4.619}, "sites": [["La", "1a", 0, 0, 0], ["Fe", "1d", 0.5, 0.5, 0.5], ["Ga", "1c", 0.5, 0.5, 0], ["Al", "2e", 0, 0.5, 0.5]], "relaxed_in": "r²SCAN", "starting_structure": "a calculated one from the Alexandria database"}, "values": {"anisotropy_constant_MJ_per_m3": 0.088, "anisotropy_energy_meV_per_magnetic_atom": 0.053, "easy_axis": "b", "hard_axis": "c", "direction_is_clear_of_the_k_point_error": true, "orbital_moments_μB": {"spins along b": {"Fe": 0.036}, "spins along a": {"Fe": 0.034}}}, "ground_state": {"method": "r²SCAN", "program": "dft", "energy_above_hull_meV_per_atom": 162, "magnetic_order": "antiferromagnetic"}, "notes_on_the_results": {"notes": ["In the calculated order, spins are opposed in half of the Fe–Fe pairs at 4.59 Å and in none at 4.62 Å. The real crystal's pattern can be another.", "Spin–orbit coupling is added to the collinear state by second variation. In r²SCAN the spin moments within atomic spheres are Fe ±1.35 μB.", "The easiest direction is b. Spins along a cost 0.053 meV per magnetic atom more, and along c, the hardest, 0.070. The barrier between the first two is K = 0.088 MJ/m³, to within about 0.027 from the k-points and how they are summed. The order has less symmetry than the crystal, and this is for the domain whose spins are reversed by the shortest step along b and kept by that along a.", "In meV per magnetic atom, the energy along a less that along b is made of +0.093 from spin–orbit coupling in second variation with smearing, −0.033 from removing the smearing and −0.006 from the dipolar fields between the atoms (without a sample's shape). Half the change in each element's spin–orbit energy is La +0.152, Fe −0.061, Ga −0.002, Al −0.003. That splits what two elements cause together equally between them, and would add up to the first part if second order were exact.", "Orbital moments are means over a site's atoms, projected on orthogonalised (Löwdin) atomic orbitals, in second variation, and positive where parallel to the atom's spin.", "The dipolar part is summed over the spin density of the run without spin–orbit coupling. It leaves out each atom's field on itself, taking an atom to be all the points that lie nearest to it. With touching spheres as the atoms, it would be −0.007 meV per magnetic atom, in place of −0.006.", "In its projected form, r²SCAN sees the spin density only along the direction that is being tested, so a tilt of the spins away from that direction has no exchange field.", "The finest k-mesh has 1,728 points. The directions' energies are summed on it by tetrahedra, which have no smearing but converge more slowly with the k-mesh. The density, the spin and orbital moments and the elements' shares have a Gaussian smearing of 0.1 eV. The PAW data and the cutoff, of 561 eV, are the defaults of the DFT code."]}, "run_times": {"this_property": ["r²SCAN single point (10 atoms, 216 k-points, spin-polarised): 34 s on 4 vCPUs (Intel Xeon).", "NumPy and SciPy, dipolar sum over the spin density: 6 s on 4 vCPUs (Intel Xeon).", "r²SCAN single point with force-theorem magnetic anisotropy, continued from the converged state (10 atoms, 216 k-points, 1,728-point k-mesh for the non-self-consistent bands, spin-polarised): 5.5 min on 4 vCPUs (Intel Xeon).", "Together these used 25 vCPU-minutes."]}}